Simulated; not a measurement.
{"formula": "NaLi5F6", "space_group": "C2/m", "property": "relaxed structure and formation energy", "method": {"name": "r²SCAN", "program": "dft", "known_error": "On oxides and halides in our tests, it missed measured formation enthalpies by 0.07 eV per atom and volumes by 1% on average. Its competing phases and elements may have used any of our builds. Put on one zero, their energies agreed within 0.13 meV per atom in nine of ten, but about one magnetic run in fifty ended in another state."}, "notes": ["A learned potential took the relaxation's first steps, and DFT finished it. No distortion of lower symmetry was looked for, except any that an order of spins or orbitals brings, so the crystal may be unstable against one.", "The hull is built from a list of measured and predicted phases of these elements, in the same method. Most of those were relaxed by a learned potential and then loosely by DFT, which in a few left the potential's cell as it was.", "A label such as Li1 counts that element's sites, in the structure's order.", "The formation energy is relative to bcc Na, bcc Li and F₂ molecules.", "Our list of phases has no other structure of this formula, so none was compared.", "The gap of a halide in r²SCAN is typically 25 to 35% too narrow, by our tests."], "values": {"formation_energy_eV_per_atom": -3.104, "energy_above_hull_meV_per_atom": 31, "cohesive_energy_eV_per_atom": 4.29, "band_gap_eV": 9.4, "gap_is_direct": true, "least_direct_gap_eV": 9.4, "density_g_per_cm3": 2.73, "volume_Å3_per_atom": 8.71, "magnetic_order": "none", "dimensions_of_bonding": 3, "is_polar": false, "nearest_neighbours_Å": {"Li–F": 1.93, "Na–F": 2.16}, "neighbours": {"Na": "6 F (4 at 2.16 and 2 at 2.18 Å) [NaF₆ octahedron]", "Li1": "6 F (2 at 1.93 and 4 at 2.09 Å) [LiF₆ octahedron, angles 84 to 96°]", "Li2": "6 F (2 at 2.02, 2 at 2.03 and 2 at 2.08 Å) [LiF₆ octahedron, angles 87 to 96°]", "Li3": "6 F (2 at 1.93, 2 at 2.08 and 2 at 2.09 Å) [LiF₆ octahedron, angles 86 to 96°]", "F1": "5 Li (1 at 1.93 and 4 at 2.08 Å) and 1 Na at 2.18 Å", "F2": "5 Li at 1.93 to 2.09 Å and 1 Na at 2.16 Å"}, "shortest_distances_of_other_pairs_Å": {"Li–Li": 2.88, "Na–Li": 2.91}, "lowest_mixture_of_other_formulas": [{"formula": "LiF", "space_group": "Fm-3m", "share_of_atoms": 0.833, "formation_energy_eV_per_atom": -3.171, "structure_is_from": "the Materials Project"}, {"formula": "NaF", "space_group": "Fm-3m", "share_of_atoms": 0.167, "formation_energy_eV_per_atom": -2.951, "structure_is_from": "the Materials Project"}], "energy_above_that_mixture_meV_per_atom": 31}, "structure": {"cell": {"a": 5.04, "b": 8.752, "c": 5.022, "beta": 109.39}, "sites": [["Na", "2a", 0, 0, 0], ["Li", "2d", 0, 0.5, 0.5], ["Li", "4g", 0, 0.3322, 0], ["Li", "4h", 0, 0.1708, 0.5], ["F", "4i", 0.2636, 0, 0.7333], ["F", "8j", 0.2368, 0.3231, 0.7451]], "relaxed_in": "r²SCAN", "before_relaxation": {"source": "a calculated one from the Alexandria database", "space_group": "C2/m", "cell": {"a": 5.146, "b": 8.929, "c": 5.13, "beta": 109.42}, "sites": [["Na", "2a", 0, 0, 0], ["Li", "2d", 0, 0.5, 0.5], ["Li", "4g", 0, 0.3327, 0], ["Li", "4h", 0, 0.1701, 0.5], ["F", "4i", 0.2628, 0, 0.7336], ["F", "8j", 0.237, 0.3235, 0.7454]]}}, "notes_on_the_results": {"notes": ["Through its 6 F, Na shares edges with 12 Li, and corners with 6 Li. Through their 6 F, Li1 and Li3 each share edges with 2 Na and 10 Li, and corners with 2 Na and 4 Li (Li–F–Li 173 to 175°). Through its 6 F, Li2 shares edges with 3 Na and 9 Li, and corners with 6 Li (Li–F–Li 173 to 175°).", "The relaxed crystal is itself among the listed phases, one from Alexandria.", "No moments survive from a start with parallel spins.", "The band gap is direct, at Γ."]}, "run_times": {"relaxation_and_ground_state": ["The learned potential PET-MAD, first guess at the structure, which DFT may not use (12 atoms): 14 s on 4 vCPUs (AMD EPYC).", "r²SCAN single point, 2 runs (12 atoms): 9 s (360 k-points) and 29 s (100 k-points, spin-polarised) on 4 vCPUs (Intel Xeon).", "r²SCAN relaxation (12 atoms, 100 k-points, 5 steps): 14 s on 4 vCPUs (Intel Xeon).", "r²SCAN single point with band energies, 2 runs (12 atoms, 100 k-points): 7 s (bands at 15 k-points) and 17 s (bands at 150 k-points) on 4 vCPUs (Intel Xeon).", "Together these used 6.0 vCPU-minutes."]}}